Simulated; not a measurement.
{"material": "Si₀.₈₁₂₅Ge₀.₁₈₇₅/Si₀.₂₅Ge₀.₇₅ on Si₀.₂₅Ge₀.₇₅(001)", "family": "junctions of silicon, germanium and tin", "design": {"substrate": "Si0.25Ge0.75", "face": "001", "first": "Si0.8125Ge0.1875", "second": "Si0.25Ge0.75"}, "junction": "Si₀.₈₁₂₅Ge₀.₁₈₇₅/Si₀.₂₅Ge₀.₇₅ on Si₀.₂₅Ge₀.₇₅(001)", "substrate": "Si0.25Ge0.75", "face": "001", "method": "VASP. Each layer is strained to the substrate's lattice and relaxed in r²SCAN+rVV10. Its band edges are HSE06's, plus the shift that spin–orbit coupling gives the valence edge in r²SCAN. A superlattice of the two, relaxed in r²SCAN, lines them up. An alloy's conduction edge is the centre of its lowest unfolded valley. Its valence edge comes from the centre of its cell's three top levels, split again by the standard three-band formula, with its parents' calculated splitting under this strain and the cell's own strength of spin–orbit coupling.", "check_against_measurements": {"summary": "Against 19 measured junctions on (001), the barrier for holes missed by 0.10 eV on average, which passed narrowly. Most were measured by only one laboratory each, 17 have pure silicon as one side, and only three differ in tin, by up to 10%. The four barriers for electrons all join silicon to alloys with at most 35% germanium, so those in germanium-rich or tin alloys are unchecked, as are junctions of germanium with its tin alloys, the (110) face and the gaps.", "properties": {"barrier for holes": {"bar": "met", "least_change_taken_as_resolved": "0.2 eV"}, "barrier for electrons": {"bar": "missed, with only four measured junctions against the six needed, though those were 0.05 eV off on average", "least_change_taken_as_resolved": "0.2 eV"}}}, "limits": "The atoms are at rest and the interfaces abrupt. Each layer is taken as coherent and uniform, whether or not it could be grown so. This method's gaps are mostly too small, by up to about 0.3 eV in cubic III–V compounds, 0.5 in cubic II–VI ones and 0.9 in ZnO, so it can close a narrow gap that is really open. Against the centre of the top levels in cells of 256 atoms, in r²SCAN without spin–orbit coupling, an alloy's valence edge was mostly within 0.04 eV, but up to 0.12 too low in alloys of very unlike anions, whose highest, partly localised level lay up to 0.18 above it. The small cell also mixes the valleys, so the conduction edge can lie 0.3 eV above the cell's lowest level, and is then uncertain by about 0.1.", "definition": "A barrier is the step in energy that a carrier meets in passing from the first layer into the second, as the mean of the superlattice's two interfaces. For electrons it is the second layer's conduction edge less the first's, and for holes the first layer's valence edge less the second's.", "barriers_eV": {"HSE06": {"electrons": 0.546, "holes": -0.234}, "HSE06 with spin–orbit coupling": {"electrons": 0.546, "holes": -0.306}}, "alignment_as_calculated": "of type II, with electrons in the first layer and holes in the second, whose edges lie 0.38 eV apart", "first_layer": {"material": "Si0.8125Ge0.1875", "cell": "one special quasirandom structure of 32 atoms", "unstrained_a_by_Vegards_law_A": 5.473, "mean_strain_in_plane_percent": 2.25, "strain_along_growth_axis_percent": -1.84, "mean_tensile_stress_in_plane_GPa": 3.9, "mean_bond_lengths_A": {"Ge–Ge": 2.455, "Si–Ge": 2.412, "Si–Si": 2.379}, "band_gap_eV": {"HSE06": 0.691, "HSE06 with spin–orbit coupling": 0.684}, "HSE06_valleys_above_conduction_edge_eV": {"Δ": [0.39, 0.39, 0.0], "X": [0.46, 0.47, 0.17], "L": [0.91, 0.89, 0.89, 0.91], "Γ": [2.22]}, "splitting_of_top_two_valence_bands_from_its_parents_under_this_strain_eV": 0.26, "small_cells_own_highest_level_above_the_valence_edge_eV": -0.002, "structure_before_relaxing": {"cell_A": [[7.914, 0.0, 0.0], [0.0, 7.914, 0.0], [0.0, 0.0, 10.72]], "symbols": ["Si", "Si", "Si", "Si", "Si", "Si", "Ge", "Si", "Si", "Ge", "Si", "Si", "Si", "Si", "Si", "Si", "Si", "Ge", "Ge", "Si", "Si", "Si", "Si", "Ge", "Si", "Si", "Si", "Si", "Si", "Si", "Si", "Ge"], "positions_A": [[0.0, 0.0, 0.67], [1.978, 0.0, 2.01], [1.978, 1.978, 3.35], [0.0, 1.978, 4.69], [0.0, 0.0, 6.03], [1.978, 0.0, 7.37], [1.978, 1.978, 8.71], [0.0, 1.978, 10.05], [0.0, 3.957, 0.67], [1.978, 3.957, 2.01], [1.978, 5.935, 3.35], [0.0, 5.935, 4.69], [0.0, 3.957, 6.03], [1.978, 3.957, 7.37], [1.978, 5.935, 8.71], [0.0, 5.935, 10.05], [3.957, 0.0, 0.67], [5.935, 0.0, 2.01], [5.935, 1.978, 3.35], [3.957, 1.978, 4.69], [3.957, 0.0, 6.03], [5.935, 0.0, 7.37], [5.935, 1.978, 8.71], [3.957, 1.978, 10.05], [3.957, 3.957, 0.67], [5.935, 3.957, 2.01], [5.935, 5.935, 3.35], [3.957, 5.935, 4.69], [3.957, 3.957, 6.03], [5.935, 3.957, 7.37], [5.935, 5.935, 8.71], [3.957, 5.935, 10.05]]}, "structure_after_relaxing": {"cell_A": [[7.914, 0.0, 0.0], [0.0, 7.914, 0.0], [0.0, 0.0, 10.745]], "symbols": ["Si", "Si", "Si", "Si", "Si", "Si", "Ge", "Si", "Si", "Ge", "Si", "Si", "Si", "Si", "Si", "Si", "Si", "Ge", "Ge", "Si", "Si", "Si", "Si", "Ge", "Si", "Si", "Si", "Si", "Si", "Si", "Si", "Ge"], "positions_A": [[0.023, -0.006, 0.651], [1.972, -0.001, 2.025], [1.976, 1.954, 3.383], [0.026, 1.978, 4.73], [-0.003, -0.008, 6.038], [1.971, -0.028, 7.362], [1.952, 1.983, 8.705], [-0.025, 1.979, 10.082], [-0.025, 3.964, 0.651], [1.971, 3.957, 2.025], [1.975, 5.959, 3.381], [-0.002, 5.935, 4.704], [0.006, 3.963, 6.038], [1.972, 3.986, 7.362], [1.953, 5.932, 8.704], [0.002, 5.936, 10.056], [3.933, -0.007, 0.692], [5.942, -0.03, 2.01], [5.938, 2.004, 3.385], [3.932, 1.978, 4.733], [3.96, -0.008, 6.05], [5.944, -0.001, 7.376], [5.961, 1.974, 8.706], [3.984, 1.979, 10.085], [3.98, 3.965, 0.691], [5.941, 3.986, 2.011], [5.939, 5.911, 3.383], [3.96, 5.935, 4.707], [3.953, 3.963, 6.05], [5.944, 3.957, 7.376], [5.96, 5.939, 8.704], [3.953, 5.936, 10.057]]}}, "second_layer": {"material": "Si0.25Ge0.75", "cell": "one special quasirandom structure of 32 atoms", "unstrained_a_by_Vegards_law_A": 5.596, "mean_strain_in_plane_percent": 0.0, "strain_along_growth_axis_percent": -0.19, "mean_tensile_stress_in_plane_GPa": 0.2, "mean_bond_lengths_A": {"Ge–Ge": 2.441, "Si–Ge": 2.403, "Si–Si": 2.367}, "band_gap_eV": {"HSE06": 1.003, "HSE06 with spin–orbit coupling": 0.925}, "HSE06_valleys_above_conduction_edge_eV": {"Δ": [0.05, 0.04, 0.0], "X": [0.18, 0.15, 0.09], "L": [0.11, 0.12, 0.1, 0.13], "Γ": [0.69]}, "splitting_of_top_two_valence_bands_from_its_parents_under_this_strain_eV": 0.0, "small_cells_own_highest_level_above_the_valence_edge_eV": 0.003, "structure_before_relaxing": {"cell_A": [[7.914, 0.0, 0.0], [0.0, 7.914, 0.0], [0.0, 0.0, 11.192]], "symbols": ["Ge", "Ge", "Ge", "Ge", "Si", "Ge", "Ge", "Ge", "Ge", "Ge", "Ge", "Ge", "Si", "Si", "Ge", "Ge", "Ge", "Ge", "Ge", "Si", "Ge", "Ge", "Ge", "Ge", "Ge", "Ge", "Si", "Ge", "Si", "Ge", "Si", "Si"], "positions_A": [[0.0, 0.0, 0.7], [1.978, 0.0, 2.098], [1.978, 1.978, 3.498], [0.0, 1.978, 4.896], [0.0, 0.0, 6.296], [1.978, 0.0, 7.694], [1.978, 1.978, 9.094], [0.0, 1.978, 10.492], [0.0, 3.957, 0.7], [1.978, 3.957, 2.098], [1.978, 5.935, 3.498], [0.0, 5.935, 4.896], [0.0, 3.957, 6.296], [1.978, 3.957, 7.694], [1.978, 5.935, 9.094], [0.0, 5.935, 10.492], [3.957, 0.0, 0.7], [5.935, 0.0, 2.098], [5.935, 1.978, 3.498], [3.957, 1.978, 4.896], [3.957, 0.0, 6.296], [5.935, 0.0, 7.694], [5.935, 1.978, 9.094], [3.957, 1.978, 10.492], [3.957, 3.957, 0.7], [5.935, 3.957, 2.098], [5.935, 5.935, 3.498], [3.957, 5.935, 4.896], [3.957, 3.957, 6.296], [5.935, 3.957, 7.694], [5.935, 5.935, 9.094], [3.957, 5.935, 10.492]]}, "structure_after_relaxing": {"cell_A": [[7.914, 0.0, 0.0], [0.0, 7.914, 0.0], [0.0, 0.0, 11.171]], "symbols": ["Ge", "Ge", "Ge", "Ge", "Si", "Ge", "Ge", "Ge", "Ge", "Ge", "Ge", "Ge", "Si", "Si", "Ge", "Ge", "Ge", "Ge", "Ge", "Si", "Ge", "Ge", "Ge", "Ge", "Ge", "Ge", "Si", "Ge", "Si", "Ge", "Si", "Si"], "positions_A": [[-0.004, -0.005, 0.7], [1.989, -0.004, 2.1], [2.006, 1.983, 3.525], [-0.0, 1.983, 4.945], [-0.008, -0.012, 6.29], [1.959, -0.006, 7.651], [1.974, 2.008, 9.035], [-0.0, 1.987, 10.468], [-0.008, 3.963, 0.706], [1.984, 3.962, 2.094], [1.974, 5.932, 3.51], [-0.024, 5.93, 4.917], [0.017, 3.968, 6.311], [1.984, 3.962, 7.631], [2.005, 5.904, 9.051], [-0.023, 5.928, 10.438], [3.963, -0.035, 0.668], [5.927, -0.027, 2.13], [5.909, 1.987, 3.533], [3.957, 2.009, 4.921], [3.965, 0.02, 6.262], [5.955, -0.028, 7.68], [5.94, 1.983, 9.057], [3.958, 1.982, 10.46], [3.967, 3.992, 0.674], [5.931, 3.985, 2.125], [5.938, 5.928, 3.517], [3.979, 5.905, 4.894], [3.938, 3.94, 6.284], [5.928, 3.983, 7.657], [5.91, 5.93, 9.072], [3.979, 5.932, 10.431]]}}, "superlattice_before_relaxing": {"cell_A": [[7.914, 0.0, 0.0], [0.0, 7.914, 0.0], [0.0, 0.0, 32.874]], "symbols": ["Si", "Si", "Si", "Si", "Si", "Si", "Ge", "Si", "Si", "Ge", "Si", "Si", "Si", "Si", "Si", "Si", "Si", "Ge", "Ge", "Si", "Si", "Si", "Si", "Ge", "Si", "Si", "Si", "Si", "Si", "Si", "Si", "Ge", "Si", "Si", "Si", "Si", "Si", "Ge", "Si", "Si", "Si", "Ge", "Ge", "Si", "Si", "Si", "Si", "Si", "Ge", "Ge", "Ge", "Ge", "Si", "Ge", "Ge", "Ge", "Ge", "Ge", "Ge", "Ge", "Si", "Si", "Ge", "Ge", "Ge", "Ge", "Ge", "Si", "Ge", "Ge", "Ge", "Ge", "Ge", "Ge", "Si", "Ge", "Si", "Ge", "Si", "Si", "Ge", "Ge", "Ge", "Ge", "Ge", "Ge", "Ge", "Ge", "Ge", "Ge", "Ge", "Si", "Ge", "Ge", "Si", "Ge"], "positions_A": [[0.023, 7.908, 0.651], [1.972, 7.913, 2.025], [1.976, 1.954, 3.383], [0.026, 1.978, 4.73], [7.911, 7.906, 6.038], [1.971, 7.886, 7.362], [1.952, 1.983, 8.705], [7.889, 1.979, 10.082], [7.889, 3.964, 0.651], [1.971, 3.957, 2.025], [1.975, 5.959, 3.381], [7.912, 5.935, 4.704], [0.006, 3.963, 6.038], [1.972, 3.986, 7.362], [1.953, 5.932, 8.704], [0.002, 5.936, 10.056], [3.933, 7.907, 0.692], [5.942, 7.884, 2.01], [5.938, 2.004, 3.385], [3.932, 1.978, 4.733], [3.96, 7.906, 6.05], [5.944, 7.913, 7.376], [5.961, 1.974, 8.706], [3.984, 1.979, 10.085], [3.98, 3.965, 0.691], [5.941, 3.986, 2.011], [5.939, 5.911, 3.383], [3.96, 5.935, 4.707], [3.953, 3.963, 6.05], [5.944, 3.957, 7.376], [5.96, 5.939, 8.704], [3.953, 5.936, 10.057], [0.023, 7.908, 11.396], [1.972, 7.913, 12.77], [1.976, 1.954, 14.128], [0.026, 1.978, 15.475], [7.889, 3.964, 11.396], [1.971, 3.957, 12.769], [1.975, 5.959, 14.126], [7.912, 5.935, 15.449], [3.933, 7.907, 11.436], [5.942, 7.884, 12.755], [5.938, 2.004, 14.13], [3.932, 1.978, 15.478], [3.98, 3.965, 11.436], [5.941, 3.986, 12.755], [5.939, 5.911, 14.128], [3.96, 5.935, 15.451], [7.91, 7.909, 16.817], [1.989, 7.91, 18.217], [2.006, 1.983, 19.643], [7.913, 1.983, 21.062], [7.906, 7.902, 22.407], [1.959, 7.908, 23.768], [1.974, 2.008, 25.152], [7.914, 1.987, 26.585], [7.906, 3.963, 16.823], [1.984, 3.962, 18.211], [1.974, 5.932, 19.627], [7.89, 5.93, 21.034], [0.017, 3.968, 22.428], [1.984, 3.962, 23.748], [2.005, 5.904, 25.168], [7.891, 5.928, 26.555], [3.963, 7.879, 16.785], [5.927, 7.887, 18.247], [5.909, 1.987, 19.65], [3.957, 2.009, 21.038], [3.965, 0.02, 22.379], [5.955, 7.886, 23.797], [5.94, 1.983, 25.174], [3.958, 1.982, 26.577], [3.967, 3.992, 16.791], [5.931, 3.985, 18.242], [5.938, 5.928, 19.634], [3.979, 5.905, 21.011], [3.938, 3.94, 22.401], [5.928, 3.983, 23.774], [5.91, 5.93, 25.189], [3.979, 5.932, 26.548], [7.91, 7.909, 27.988], [1.989, 7.91, 29.388], [2.006, 1.983, 30.814], [7.913, 1.983, 32.233], [7.906, 3.963, 27.994], [1.984, 3.962, 29.382], [1.974, 5.932, 30.799], [7.89, 5.93, 32.205], [3.963, 7.879, 27.957], [5.927, 7.887, 29.419], [5.909, 1.987, 30.821], [3.957, 2.009, 32.209], [3.967, 3.992, 27.962], [5.931, 3.985, 29.414], [5.938, 5.928, 30.805], [3.979, 5.905, 32.183]]}, "superlattice_after_relaxing": {"cell_A": [[7.914, 0.0, 0.0], [0.0, 7.914, 0.0], [0.0, 0.0, 32.874]], "symbols": ["Si", "Si", "Si", "Si", "Si", "Si", "Ge", "Si", "Si", "Ge", "Si", "Si", "Si", "Si", "Si", "Si", "Si", "Ge", "Ge", "Si", "Si", "Si", "Si", "Ge", "Si", "Si", "Si", "Si", "Si", "Si", "Si", "Ge", "Si", "Si", "Si", "Si", "Si", "Ge", "Si", "Si", "Si", "Ge", "Ge", "Si", "Si", "Si", "Si", "Si", "Ge", "Ge", "Ge", "Ge", "Si", "Ge", "Ge", "Ge", "Ge", "Ge", "Ge", "Ge", "Si", "Si", "Ge", "Ge", "Ge", "Ge", "Ge", "Si", "Ge", "Ge", "Ge", "Ge", "Ge", "Ge", "Si", "Ge", "Si", "Ge", "Si", "Si", "Ge", "Ge", "Ge", "Ge", "Ge", "Ge", "Ge", "Ge", "Ge", "Ge", "Ge", "Si", "Ge", "Ge", "Si", "Ge"], "positions_A": [[0.027, 7.911, 0.7], [1.984, 7.913, 2.041], [1.982, 1.955, 3.395], [0.028, 1.978, 4.736], [7.911, 7.903, 6.036], [1.969, 7.883, 7.361], [1.95, 1.983, 8.7], [7.887, 1.979, 10.075], [7.89, 3.961, 0.697], [1.985, 3.957, 2.037], [1.986, 5.958, 3.391], [7.909, 5.934, 4.697], [0.005, 3.966, 6.036], [1.969, 3.987, 7.361], [1.951, 5.932, 8.701], [0.002, 5.936, 10.049], [3.931, 7.934, 0.68], [5.93, 7.896, 2.021], [5.933, 2.004, 3.406], [3.93, 1.978, 4.75], [3.96, 7.905, 6.058], [5.945, 7.912, 7.376], [5.963, 1.974, 8.701], [3.984, 1.979, 10.078], [3.982, 3.938, 0.676], [5.931, 3.973, 2.021], [5.928, 5.911, 3.38], [3.962, 5.934, 4.719], [3.953, 3.964, 6.058], [5.945, 3.958, 7.376], [5.961, 5.939, 8.701], [3.952, 5.935, 10.051], [0.023, 7.907, 11.384], [1.969, 7.914, 12.756], [1.973, 1.951, 14.117], [0.018, 1.974, 15.453], [7.888, 3.965, 11.385], [1.967, 3.955, 12.76], [1.97, 5.962, 14.109], [7.917, 5.939, 15.439], [3.932, 7.906, 11.427], [5.943, 7.881, 12.741], [5.94, 2.004, 14.107], [3.937, 1.977, 15.446], [3.98, 3.966, 11.43], [5.944, 3.99, 12.743], [5.942, 5.912, 14.12], [3.953, 5.936, 15.42], [7.905, 7.913, 16.82], [1.984, 7.918, 18.227], [2.0, 1.982, 19.661], [7.91, 1.984, 21.077], [7.904, 7.899, 22.41], [1.959, 7.907, 23.769], [1.974, 2.012, 25.15], [7.915, 1.991, 26.588], [7.921, 3.957, 16.802], [1.976, 3.954, 18.228], [1.973, 5.934, 19.628], [7.887, 5.93, 21.032], [0.016, 3.972, 22.432], [1.984, 3.964, 23.747], [2.006, 5.902, 25.17], [7.891, 5.925, 26.559], [3.965, 7.907, 16.804], [5.929, 7.893, 18.26], [5.914, 1.993, 19.655], [3.96, 2.011, 21.042], [3.968, 0.019, 22.38], [5.956, 7.885, 23.802], [5.941, 1.984, 25.176], [3.958, 1.984, 26.574], [3.948, 3.963, 16.799], [5.937, 3.979, 18.226], [5.938, 5.922, 19.625], [3.982, 5.903, 21.008], [3.94, 3.942, 22.403], [5.928, 3.986, 23.777], [5.911, 5.929, 25.192], [3.98, 5.93, 26.546], [7.914, 7.909, 27.985], [1.991, 7.908, 29.387], [2.014, 1.985, 30.808], [7.917, 1.977, 32.213], [7.902, 3.963, 28.007], [1.993, 3.964, 29.381], [1.981, 5.931, 30.8], [7.892, 5.938, 32.199], [3.96, 7.877, 27.949], [5.926, 7.885, 29.403], [5.902, 1.968, 30.82], [3.956, 1.976, 32.222], [3.973, 3.993, 27.961], [5.924, 3.985, 29.432], [5.934, 5.946, 30.808], [3.98, 5.938, 32.199]]}, "run_times": ["r²SCAN+rVV10 relaxation of a strained layer in VASP, 2 runs (32 atoms): 1,111 to 1,491 s each on 16 vCPUs (AMD EPYC).", "r²SCAN and HSE06 levels of a strained layer in VASP, 2 runs (32 atoms): 574 to 3,359 s each on 16 vCPUs (AMD EPYC, Intel Xeon).", "r²SCAN levels of a strained layer, without and with spin–orbit coupling, in VASP, 2 runs (32 atoms): 434 to 682 s each on 16 vCPUs (AMD EPYC, Intel Xeon).", "r²SCAN relaxation of the superlattice in VASP (96 atoms): 967 s on 60 vCPUs (Intel Xeon)."]}